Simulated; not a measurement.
{"material": "amorphous SiO₂/largely crystalline HfO₂ with an oxide layer of 50% P and 50% Tc", "family": "dipole layers between amorphous silica and largely crystalline hafnia", "design": {"dopant": "P", "codopant": "Tc", "share": 50}, "added_cations_1e14_per_cm2": {"P": 3.63, "Tc": 3.63}, "method": "Learned potentials made this structure. NEP89 quenched the two films, and PET-MAD relaxed them, and then, with every mass set to 25 u, melted the middle of the stack at 5000 K, held it at 3200 K for 4.5 ps, cooled it to 1400 K in 9 ps and then to 100 K, and relaxed it. r²SCAN at 500 eV (PAW, Γ point, dipole correction) then relaxed it for up to 12 steps, towards 0.12 eV/Å. Atoms tagged 0 stayed where the potentials put them, and those tagged 2 moved as one body. The undoped stacks' and crystalline oxides' values were calculated beforehand in the DFT code, with the same PAW files. A threshold shift is the vacuum step of a blank, which is the same stack with a layer of HfO₂, less this stack's. In trials with P alone, no chain of bonds joined the silica to the hafnia in 3 of 16 cells. The shift of such a cell is that of two separate faces with the oxide between them, and not of a bonded gate stack. In trials with Tc alone, no chain of bonds joined the silica to the hafnia in 8 of 11 cells. The shift of such a cell is that of two separate faces with the oxide between them, and not of a bonded gate stack.", "check_against_measurements": "This method missed its check: for six elements, differences between mean shifts were 0.32 V off, where 0.25 was allowed and predicting no change gives 0.44. That supports a large change's direction, and not its size. The other quantities are unchecked. No measured shift was compared for P. No measured shift was compared for Tc.", "limits": "There is no silicon channel, gate metal or fixed charge, and the layer was put at the interface by hand. The potentials have no explicit long-range electrostatics. PET-MAD's energies favour large dipoles more than r²SCAN's do, so it probably exaggerates differences between layers. The slab's free faces can set its gap. The melt's height is fixed by an assumed volume for each oxide, which the added thickness mostly repeats.", "note": "This is one small glass. Its step scatters from glass to glass by 0.6 to 1.2 V, depending on the layer, so only the mean of many is a prediction. A state's shares are as the DFT code divides it among the atoms, and another division would give other shares.", "zero_of_the_shifts": "The blank only adds HfO₂ to HfO₂, which should shift nothing, yet its vacuum step lies 0.26 ± 0.05 V from that of the stack with no layer, for an unknown cause. So the zero of these shifts is unsure by about that much, and those from the blank were mostly more negative than the measured ones.", "r2SCAN": {"vacuum_step_hafnia_less_silica_eV": -0.54, "slab_gap_eV": 1.187, "highest_filled_state_shares": {"Si": 0.0, "O": 0.96, "Hf": 0.04, "P": 0.0, "Tc": 0.0}, "lowest_empty_state_shares": {"Si": 0.0, "O": 0.45, "Hf": 0.04, "P": 0.0, "Tc": 0.51}, "threshold_shift_V": -1.061, "largest_force_left_eV_per_angstrom": 0.089, "dopants": {"P": {"effective_coordination_number": 3.93, "oxygen_bond_angstrom": 1.536, "share_of_its_oxygens_on_Si": 0.07, "share_of_its_oxygens_on_Hf": 0.8}, "Tc": {"effective_coordination_number": 3.96, "oxygen_bond_angstrom": 1.729, "share_of_its_oxygens_on_Si": 0.06, "share_of_its_oxygens_on_Hf": 0.53}}, "Si_O_Si_bridges": 46, "oxygens_on_one_Si": 4, "O_O_bonds": 0}, "structure_from_the_learned_potentials": {"cell_angstrom": [10.5, 10.5, 31.0], "elements": "Si Si Si Si O Si O O O O O O O O Si O Si O O O O Si Si O Si O Si Si O Si O Si O O Si O O Si Si O Si O O O Si O Si O O O O O O O O Si O O O Si O O O O O O Si O O O Si O O O O Hf Hf Hf O O Hf O Hf O Hf O O Hf O O Hf Hf O O Hf Hf O O Hf Hf O O O O Hf O O Hf O Hf O O Hf O O O O O O O Hf O O O O Hf Hf O O O O O Hf Hf O O O O O O O O Hf Hf O O O O O P O Tc O Tc O O O O O O O P O O O O P P O O O Tc O Tc O O", "tags": "10110101010010101001100110010000001010010001110011011111001011010101111012222222211112211112212111111122111221212121221211121121221112221212222211111111111111111111111111111111", "positions_angstrom": [[5.202, 9.919, 11.523], [0.029, 0.477, 6.069], [3.743, 1.841, 11.571], [1.323, 1.132, 9.733], [0.359, 4.674, 5.43], [9.202, 2.539, 10.928], [9.82, 3.483, 7.452], [8.317, 1.261, 11.398], [0.684, 6.24, 7.64], [6.781, 9.598, 11.686], [0.181, 1.954, 5.418], [3.672, 9.9, 7.722], [10.131, 7.712, 9.86], [10.15, 7.222, 5.441], [4.326, 3.945, 9.358], [7.643, 7.976, 5.519], [10.261, 6.294, 8.991], [6.54, 6.491, 7.317], [8.519, 3.264, 5.149], [4.942, 10.244, 9.95], [1.372, 8.466, 11.874], [5.299, 6.483, 8.329], [2.772, 0.63, 7.12], [3.123, 2.539, 12.899], [8.178, 10.199, 11.097], [7.267, 3.893, 7.372], [9.726, 9.904, 8.59], [2.041, 3.617, 13.454], [4.418, 3.445, 7.821], [9.18, 8.419, 5.946], [9.658, 9.838, 5.27], [4.358, 3.107, 6.25], [4.987, 6.878, 5.238], [2.139, 1.494, 8.348], [1.973, 5.189, 10.786], [1.559, 10.446, 6.278], [4.166, 8.716, 11.981], [0.732, 6.16, 6.01], [6.57, 6.749, 5.729], [5.252, 7.965, 8.936], [3.713, 6.039, 5.901], [9.44, 8.628, 7.565], [3.912, 6.239, 7.505], [4.557, 2.794, 10.503], [4.18, 9.167, 9.031], [2.876, 6.465, 11.238], [8.556, 4.02, 8.326], [9.779, 0.637, 7.514], [4.79, 0.797, 12.245], [8.936, 0.088, 17.14], [2.232, 6.563, 5.508], [0.173, 2.136, 10.29], [5.32, 5.262, 9.427], [9.425, 9.444, 11.803], [8.384, 3.229, 9.705], [10.345, 8.195, 11.418], [7.074, 5.351, 5.079], [8.817, 5.601, 8.65], [9.271, 3.438, 12.247], [9.993, 3.36, 5.841], [0.539, 5.431, 10.11], [2.495, 1.062, 10.855], [3.708, 4.437, 5.553], [0.571, 10.183, 9.485], [3.584, 1.677, 6.162], [1.616, 4.434, 12.145], [7.146, 3.866, 5.747], [2.801, 4.378, 9.677], [2.849, 8.59, 9.739], [8.386, 9.985, 9.499], [2.833, 8.075, 11.269], [5.812, 2.971, 5.517], [5.566, 3.652, 20.076], [0.751, 6.638, 25.869], [7.754, 6.638, 25.861], [4.254, 0.019, 24.391], [6.003, 2.684, 25.491], [7.753, 0.021, 24.393], [6.003, 4.154, 24.099], [9.506, 6.683, 23.906], [9.502, 2.683, 25.498], [6.765, 1.098, 20.906], [5.883, 7.874, 18.781], [7.303, 5.566, 19.359], [9.642, 9.224, 21.821], [6.004, 6.682, 23.906], [9.504, 4.155, 24.107], [8.274, 4.064, 18.068], [6.313, 7.324, 20.864], [9.186, 7.384, 20.986], [4.764, 1.302, 20.622], [7.754, 5.269, 24.388], [7.749, 3.831, 25.919], [0.773, 5.362, 22.321], [0.754, 5.271, 24.394], [7.605, 6.245, 15.851], [8.818, 5.998, 17.454], [9.606, 4.94, 19.69], [9.37, 3.738, 14.193], [2.499, 9.421, 21.318], [4.769, 1.896, 18.622], [8.921, 1.776, 14.862], [2.5, 1.435, 23.909], [2.502, 9.407, 24.107], [2.028, 1.938, 21.887], [4.27, 5.406, 22.194], [5.372, 9.559, 19.982], [0.751, 0.021, 24.394], [6.005, 1.432, 23.908], [5.79, 8.917, 21.864], [2.5, 6.686, 23.91], [3.812, 4.171, 18.277], [4.253, 5.27, 24.39], [8.845, 7.536, 14.738], [4.255, 6.636, 25.864], [3.79, 7.966, 21.749], [9.502, 9.406, 24.102], [4.254, 3.829, 25.917], [0.883, 0.046, 22.253], [6.004, 9.404, 24.102], [6.104, 5.368, 21.15], [7.728, 9.442, 22.349], [7.754, 5.077, 22.204], [0.753, 1.389, 25.869], [2.42, 5.529, 19.918], [9.678, 4.304, 21.598], [2.503, 2.683, 25.494], [8.574, 2.575, 21.627], [7.752, 9.08, 25.919], [0.75, 9.081, 25.92], [3.847, 2.619, 21.713], [0.627, 3.01, 21.225], [2.481, 6.362, 21.791], [2.502, 7.934, 25.495], [4.254, 9.078, 25.918], [0.753, 3.832, 25.921], [2.775, 6.377, 17.531], [7.753, 1.389, 25.868], [4.304, 10.407, 22.248], [4.252, 1.387, 25.863], [2.503, 4.156, 24.105], [9.503, 1.434, 23.912], [6.004, 7.932, 25.491], [9.502, 7.933, 25.492], [1.068, 8.073, 21.69], [1.72, 8.663, 16.487], [2.707, 0.748, 20.402], [8.108, 5.514, 13.656], [4.656, 6.292, 19.253], [9.327, 6.483, 13.731], [0.057, 7.341, 18.682], [2.738, 9.185, 17.706], [9.902, 2.749, 17.295], [9.084, 6.844, 19.261], [0.785, 3.098, 14.268], [5.668, 5.566, 15.204], [8.185, 2.291, 19.214], [8.185, 4.227, 15.931], [6.241, 3.742, 17.648], [5.381, 4.393, 12.753], [3.037, 4.548, 14.431], [5.138, 3.369, 18.617], [4.42, 8.731, 17.508], [9.148, 0.311, 20.578], [7.974, 8.155, 18.861], [10.434, 5.58, 14.272], [3.331, 5.678, 18.691], [8.194, 1.556, 20.567], [2.223, 8.785, 19.363], [9.718, 6.985, 12.334], [6.508, 7.353, 16.975], [4.845, 4.315, 14.334], [5.312, 2.853, 14.985], [9.786, 1.286, 16.326], [0.787, 0.699, 15.9], [2.707, 0.349, 17.609]]}, "structure_after_r2SCAN": {"cell_angstrom": [10.5, 10.5, 31.0], "elements": "Si Si Si Si O Si O O O O O O O O Si O Si O O O O Si Si O Si O Si Si O Si O Si O O Si O O Si Si O Si O O O Si O Si O O O O O O O O Si O O O Si O O O O O O Si O O O Si O O O O Hf Hf Hf O O Hf O Hf O Hf O O Hf O O Hf Hf O O Hf Hf O O Hf Hf O O O O Hf O O Hf O Hf O O Hf O O O O O O O Hf O O O O Hf Hf O O O O O Hf Hf O O O O O O O O Hf Hf O O O O O P O Tc O Tc O O O O O O O P O O O O P P O O O Tc O Tc O O", "tags": "10110101010010101001100110010000001010010001110011011111001011010101111012222222211112211112212111111122111221212121221211121121221112221212222211111111111111111111111111111111", "positions_angstrom": [[5.239, 9.876, 11.511], [0.029, 0.477, 6.069], [3.836, 1.822, 11.524], [1.351, 1.112, 9.738], [0.359, 4.674, 5.43], [9.237, 2.507, 10.922], [9.82, 3.483, 7.452], [8.34, 1.227, 11.377], [0.684, 6.24, 7.64], [6.812, 9.549, 11.683], [0.181, 1.954, 5.418], [3.672, 9.9, 7.722], [10.186, 7.668, 9.871], [10.15, 7.222, 5.441], [4.367, 3.931, 9.354], [7.643, 7.976, 5.519], [10.279, 6.254, 9.001], [6.54, 6.491, 7.317], [8.519, 3.264, 5.149], [4.973, 10.227, 9.945], [1.414, 8.507, 11.864], [5.299, 6.483, 8.329], [2.772, 0.63, 7.12], [3.355, 2.62, 12.841], [8.203, 10.16, 11.104], [7.267, 3.893, 7.372], [9.726, 9.904, 8.59], [2.276, 3.659, 13.455], [4.418, 3.445, 7.821], [9.18, 8.419, 5.946], [9.658, 9.838, 5.27], [4.358, 3.107, 6.25], [4.987, 6.878, 5.238], [2.139, 1.494, 8.348], [1.991, 5.152, 10.781], [1.559, 10.446, 6.278], [4.204, 8.672, 11.959], [0.732, 6.16, 6.01], [6.57, 6.749, 5.729], [5.259, 7.962, 8.934], [3.713, 6.039, 5.901], [9.44, 8.628, 7.565], [3.912, 6.239, 7.505], [4.657, 2.746, 10.442], [4.194, 9.166, 9.024], [2.857, 6.461, 11.201], [8.556, 4.02, 8.326], [9.779, 0.637, 7.514], [4.836, 0.754, 12.225], [9.29, -0.075, 17.053], [2.232, 6.563, 5.508], [0.19, 2.104, 10.265], [5.339, 5.262, 9.423], [9.434, 9.382, 11.809], [8.414, 3.238, 9.721], [10.398, 8.169, 11.421], [7.074, 5.351, 5.079], [8.817, 5.601, 8.65], [9.412, 3.34, 12.27], [9.993, 3.36, 5.841], [0.554, 5.349, 10.092], [2.534, 1.082, 10.858], [3.708, 4.437, 5.553], [0.582, 10.167, 9.478], [3.584, 1.677, 6.162], [1.7, 4.405, 12.16], [7.146, 3.866, 5.747], [2.843, 4.332, 9.702], [2.864, 8.597, 9.732], [8.396, 9.948, 9.505], [2.853, 8.066, 11.256], [5.812, 2.971, 5.517], [6.102, 3.412, 20.138], [1.3, 6.403, 25.929], [8.303, 6.402, 25.922], [4.803, -0.216, 24.452], [6.552, 2.448, 25.552], [8.302, -0.215, 24.453], [6.552, 3.919, 24.159], [10.054, 6.447, 23.966], [10.051, 2.448, 25.559], [7.335, 0.879, 20.936], [6.363, 7.665, 18.886], [7.814, 5.319, 19.424], [10.203, 9.005, 21.888], [6.554, 6.446, 23.966], [10.053, 3.919, 24.168], [8.764, 3.845, 18.105], [6.838, 7.092, 20.943], [9.719, 7.158, 21.023], [5.322, 1.064, 20.69], [8.303, 5.033, 24.449], [8.298, 3.596, 25.979], [1.314, 5.132, 22.38], [1.303, 5.035, 24.455], [8.008, 6.063, 15.929], [9.273, 5.771, 17.486], [10.131, 4.732, 19.73], [9.668, 3.617, 14.204], [3.039, 9.181, 21.38], [5.287, 1.656, 18.688], [9.319, 1.612, 14.791], [3.049, 1.199, 23.97], [3.051, 9.172, 24.168], [2.58, 1.706, 21.945], [4.812, 5.17, 22.254], [5.908, 9.342, 20.084], [1.3, -0.214, 24.455], [6.554, 1.196, 23.969], [6.342, 8.681, 21.959], [3.048, 6.45, 23.971], [4.336, 3.931, 18.36], [4.802, 5.034, 24.45], [9.16, 7.426, 14.793], [4.804, 6.4, 25.925], [4.32, 7.726, 21.801], [10.051, 9.17, 24.163], [4.803, 3.593, 25.978], [1.425, -0.178, 22.308], [6.553, 9.168, 24.162], [6.645, 5.131, 21.22], [8.286, 9.208, 22.396], [8.308, 4.841, 22.253], [1.302, 1.153, 25.93], [2.93, 5.308, 19.967], [10.233, 4.075, 21.651], [3.052, 2.447, 25.555], [9.167, 2.326, 21.673], [8.301, 8.844, 25.98], [1.299, 8.845, 25.98], [4.4, 2.376, 21.782], [1.205, 2.805, 21.268], [3.025, 6.121, 21.854], [3.051, 7.698, 25.556], [4.803, 8.842, 25.979], [1.302, 3.596, 25.982], [3.341, 6.128, 17.57], [8.302, 1.153, 25.929], [4.856, 10.166, 22.319], [4.801, 1.151, 25.924], [3.052, 3.92, 24.166], [10.052, 1.199, 23.972], [6.553, 7.696, 25.552], [10.051, 7.697, 25.552], [1.596, 7.838, 21.752], [2.241, 8.406, 16.55], [3.27, 0.501, 20.476], [8.383, 5.41, 13.722], [5.174, 6.053, 19.342], [9.592, 6.389, 13.754], [0.521, 7.142, 18.675], [3.218, 8.998, 17.769], [10.345, 2.537, 17.228], [9.585, 6.607, 19.323], [1.101, 3.05, 14.326], [6.002, 5.42, 15.238], [8.766, 2.071, 19.256], [8.568, 4.041, 15.942], [6.747, 3.495, 17.702], [5.705, 4.368, 12.74], [3.325, 4.617, 14.352], [5.655, 3.126, 18.687], [4.915, 8.586, 17.624], [9.701, 0.065, 20.608], [8.456, 7.894, 18.899], [10.729, 5.497, 14.23], [3.858, 5.443, 18.754], [8.767, 1.323, 20.604], [2.714, 8.554, 19.418], [9.882, 6.925, 12.346], [6.914, 7.122, 17.064], [5.128, 4.262, 14.304], [5.49, 2.752, 14.907], [10.188, 1.087, 16.247], [1.171, 0.44, 15.837], [3.114, 0.159, 17.666]]}, "run_times": ["melt and quench of 2 cells with the learned potential PET-MAD, 64 runs (176 atoms): 3,109 to 8,227 s each on 4 vCPUs (AMD EPYC, Intel Xeon).", "r²SCAN relaxation, 126 runs (176 atoms): 161 to 2,006 s each on 16 vCPUs (AMD EPYC, Intel Xeon).", "HSE06 single point, 3 runs (176 atoms): 823 to 1,023 s each on 16 vCPUs (AMD EPYC)."]}